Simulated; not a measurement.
{"formula": "Sc6CS5", "space_group": "C2/m", "property": "plasma frequency and Fermi velocity", "method": {"name": "r²SCAN", "program": "The DFT code and BoltzTraP2 26.3.1", "known_error": "In our tests on 28 metals, its plasma frequencies missed the measured ones by 13% in the median and were mostly too high, most of all in the magnets Fe and FeSn, at 1.7 and 2.6 times the measured."}, "notes": ["BoltzTraP2 interpolated the bands from 831 irreducible k-points. The sums over the Fermi surface are at 300 K, without spin–orbit coupling. The plasma frequency is Drude's, unscreened. All electrons are taken to have one mean free path λ, which isn't calculated. Correlations that make electrons heavier are left out."], "values": {"plasma_frequency_eV": 3.87, "rms_fermi_velocity_1e5_m_per_s": 4.8, "resistivity_times_mean_free_path_1e-16_ohm_m2": 16.4, "lowest_plasma_frequency_eV": 3.71, "highest_plasma_frequency_eV": 3.97, "resistivity_times_mean_free_path_along_best_axis_1e-16_ohm_m2": 15.4, "resistivity_times_mean_free_path_along_worst_axis_1e-16_ohm_m2": 17.9}, "structure": {"cell": {"a": 6.299, "b": 10.903, "c": 6.297, "beta": 109.45}, "sites": [["Sc", "4i", 0.2239, 0, 0.7721], ["Sc", "8j", 0.2254, 0.1501, 0.2264], ["C", "2a", 0, 0, 0], ["S", "2d", 0, 0.5, 0.5], ["S", "4g", 0, 0.3337, 0], ["S", "4h", 0, 0.1717, 0.5]], "relaxed_in": "r²SCAN", "starting_structure": "a calculated one from the Alexandria database"}, "ground_state": {"method": "r²SCAN", "program": "dft", "energy_above_hull_meV_per_atom": 0, "magnetic_order": "none"}, "notes_on_the_results": {"notes": ["The plasma frequency is 3.97 eV at 9° from the normal to the bc plane, 3.94 along b and 3.71 at 9° from c, with a root mean square of 3.87. On their own k-mesh, these sums have 0.42 states per eV and atom at the Fermi level.", "The resistivity times λ is 15.4 × 10⁻¹⁶ Ω m² along b, 15.9 at 4° from the normal to the bc plane and 17.9 at 4° from c, with a harmonic mean of 16.4."]}, "run_times": {"this_property": ["r²SCAN single point with band energies, 5 runs (12 atoms, 240 k-points): from 13 s (bands at 129 k-points) to 27 s (bands at 831 k-points) on 16 vCPUs (AMD EPYC), summing to 1.7 min.", "BoltzTraP2, band interpolation and Boltzmann transport, 3 runs (12 atoms, 5 bands): from 4 s (129 irreducible k-points) to 6 s (831 irreducible k-points) on 4 vCPUs (AMD EPYC), summing to 15 s.", "Together these used 28 vCPU-minutes."]}}